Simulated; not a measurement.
{"material": "amorphous SiO₂/largely crystalline HfO₂ with an oxide layer of 75% Cs and 25% Mg", "family": "dipole layers between amorphous silica and largely crystalline hafnia", "design": {"dopant": "Cs", "codopant": "Mg", "share": 25}, "added_cations_1e14_per_cm2": {"Cs": 5.44, "Mg": 1.81}, "method": "Learned potentials made this structure. NEP89 quenched the two films, and PET-MAD relaxed them, and then, with every mass set to 25 u, melted the middle of the stack at 5000 K, held it at 3200 K for 4.5 ps, cooled it to 1400 K in 9 ps and then to 100 K, and relaxed it. r²SCAN at 500 eV (PAW, Γ point, dipole correction) then relaxed it for up to 12 steps, towards 0.12 eV/Å. Atoms tagged 0 stayed where the potentials put them, and those tagged 2 moved as one body. The undoped stacks' and crystalline oxides' values were calculated beforehand in the DFT code, with the same PAW files. A threshold shift is the vacuum step of a blank, which is the same stack with a layer of HfO₂, less this stack's.", "check_against_measurements": "This method missed its check: for six elements, differences between mean shifts were 0.32 V off, where 0.25 was allowed and predicting no change gives 0.44. That supports a large change's direction, and not its size. The other quantities are unchecked. No measured shift was compared for Cs.", "limits": "There is no silicon channel, gate metal or fixed charge, and the layer was put at the interface by hand. The potentials have no explicit long-range electrostatics. PET-MAD's energies favour large dipoles more than r²SCAN's do, so it probably exaggerates differences between layers. The slab's free faces can set its gap. The melt's height is fixed by an assumed volume for each oxide, which the added thickness mostly repeats.", "note": "This is one small glass. Its step scatters from glass to glass by 0.6 to 1.2 V, depending on the layer, so only the mean of many is a prediction. A state's shares are as the DFT code divides it among the atoms, and another division would give other shares.", "zero_of_the_shifts": "The blank only adds HfO₂ to HfO₂, which should shift nothing, yet its vacuum step lies 0.26 ± 0.05 V from that of the stack with no layer, for an unknown cause. So the zero of these shifts is unsure by about that much, and those from the blank were mostly more negative than the measured ones.", "threshold_shift_of_all_cells_V": {"mean": -1.752, "standard_error": 0.116, "cells": 122, "mean_from_the_stack_with_no_layer": -1.481}, "r2SCAN": {"vacuum_step_hafnia_less_silica_eV": -1.766, "slab_gap_eV": 3.103, "highest_filled_state_shares": {"O": 0.94, "Si": 0.03, "Hf": 0.0, "Cs": 0.01, "Mg": 0.03}, "lowest_empty_state_shares": {"O": 0.4, "Si": 0.0, "Hf": 0.6, "Cs": 0.0, "Mg": 0.0}, "threshold_shift_V": 0.401, "largest_force_left_eV_per_angstrom": 0.06, "dopants": {"Cs": {"effective_coordination_number": 4.59, "oxygen_bond_angstrom": 3.007, "share_of_its_oxygens_on_Si": 0.67, "share_of_its_oxygens_on_Hf": 0.5}, "Mg": {"effective_coordination_number": 3.76, "oxygen_bond_angstrom": 1.992, "share_of_its_oxygens_on_Si": 1.0, "share_of_its_oxygens_on_Hf": 0.0}}, "Si_O_Si_bridges": 41, "oxygens_on_one_Si": 14, "O_O_bonds": 0}, "structure_from_the_learned_potentials": {"cell_angstrom": [10.5, 10.5, 30.0], "elements": "O O O O O Si Si O Si Si Si Si O O O O O O Si O O O Si O Si Si O Si Si O O O O O O Si O O O O Si O O O O Si Si Si O O O Si Si Si O O O O O O O Si O O O Si O O Si Si O O Hf O O O Hf Hf O O O O Hf O O Hf O O Hf O Hf O O O Hf O O O O O Hf Hf O O O O O O O Hf O O O O O O O Hf Hf Hf Hf O O O O O Hf O O Hf Hf O O Hf Hf O O Hf Hf O Hf Hf O O O O O Cs Cs Cs O Cs O Cs Mg Mg Cs", "tags": "0001110111010010110000111011001110100011000101001010110000100111100011111221121121211121112222111222211222222112111211222111222222121121121112211111111111111", "positions_angstrom": [[0.65, 7.372, 8.649], [7.923, 1.244, 8.878], [8.606, 9.774, 5.865], [10.18, 9.42, 13.857], [0.496, 1.599, 11.168], [7.692, 6.714, 10.08], [7.054, 9.508, 6.308], [6.242, 6.793, 10.81], [8.202, 2.806, 9.205], [5.148, 6.049, 11.832], [3.577, 5.791, 7.24], [5.822, 0.441, 11.589], [9.646, 9.429, 8.172], [1.666, 3.479, 5.313], [0.558, 6.666, 11.13], [0.365, 2.667, 7.411], [10.458, 4.174, 12.038], [2.599, 0.222, 11.247], [6.63, 6.561, 7.043], [2.725, 1.775, 6.934], [2.504, 6.864, 6.641], [7.392, 6.573, 8.488], [3.24, 2.762, 20.054], [7.282, 0.265, 12.109], [5.592, 3.255, 10.992], [6.426, 0.661, 8.615], [5.604, 0.446, 9.952], [0.378, 3.177, 10.824], [10.016, 9.482, 6.604], [9.395, 3.806, 5.54], [9.629, 3.181, 9.819], [8.58, 5.622, 10.914], [4.411, 3.503, 9.883], [0.58, 0.2, 6.421], [5.302, 1.99, 11.932], [1.262, 1.297, 7.424], [8.175, 3.65, 7.853], [7.003, 2.709, 5.614], [7.007, 3.22, 10.213], [3.616, 5.69, 11.074], [0.353, 3.848, 6.264], [1.536, 0.612, 8.853], [5.041, 6.431, 7.332], [4.361, 2.609, 18.921], [3.737, 4.37, 6.494], [3.396, 9.3, 11.513], [5.783, 1.675, 5.923], [3.136, 2.977, 5.929], [8.747, 9.974, 16.242], [4.432, 2.27, 5.196], [4.78, 9.838, 12.214], [7.929, 3.869, 6.267], [3.179, 4.523, 9.984], [10.073, 10.185, 15.218], [6.676, 9.743, 7.88], [6.801, 7.912, 6.138], [5.627, 1.62, 7.558], [6.175, 0.134, 5.481], [4.973, 6.782, 13.183], [0.434, 5.36, 6.881], [0.163, 8.031, 6.188], [10.096, 8.478, 9.394], [0.38, 9.422, 10.507], [5.692, 4.513, 11.993], [2.38, 8.373, 12.404], [0.928, 6.899, 7.094], [2.892, 5.455, 8.671], [7.207, 5.324, 6.156], [1.25, 0.354, 10.43], [9.946, 5.758, 11.87], [1.796, 3.745, 10.26], [8.728, 7.998, 10.126], [10.493, 2.42, 19.381], [1.568, 0.092, 22.791], [10.312, 8.198, 24.801], [6.958, 6.425, 21.213], [8.75, 1.5, 16.853], [3.316, 1.509, 23.275], [1.167, 0.706, 18.985], [10.389, 1.255, 21.177], [6.817, 0.139, 24.746], [1.404, 8.703, 19.232], [10.314, 6.758, 23.278], [1.897, 6.053, 18.868], [6.323, 3.97, 20.26], [8.304, 4.49, 20.766], [5.064, 7.872, 22.988], [3.545, 9.307, 20.456], [1.606, 10.189, 20.636], [3.107, 1.418, 21.01], [5.065, 9.345, 24.376], [8.576, 5.344, 22.792], [3.315, 0.14, 24.747], [8.562, 7.87, 22.99], [6.32, 2.205, 19.128], [3.5, 4.117, 20.913], [8.548, 5.701, 19.328], [6.811, 8.198, 24.804], [5.064, 2.623, 22.984], [6.816, 5.388, 24.747], [5.065, 4.095, 24.375], [1.558, 5.231, 20.598], [5.702, 0.276, 18.984], [10.318, 5.389, 24.751], [3.315, 5.39, 24.749], [3.316, 8.2, 24.802], [8.576, 0.092, 22.792], [1.567, 5.342, 22.792], [10.317, 0.138, 24.749], [10.432, 9.484, 18.136], [10.323, 4.039, 20.664], [8.565, 2.621, 22.989], [3.236, 6.58, 21.173], [9.158, 8.019, 18.372], [9.96, 9.341, 20.583], [1.564, 7.87, 22.991], [1.835, 3.277, 19.407], [3.171, 7.642, 19.011], [3.313, 6.76, 23.276], [6.812, 6.759, 23.278], [1.565, 9.345, 24.377], [0.737, 9.713, 16.312], [9.978, 2.88, 17.529], [10.369, 6.638, 21.168], [5.07, 0.096, 22.791], [10.317, 2.948, 24.799], [8.565, 9.344, 24.377], [6.813, 2.949, 24.8], [1.568, 2.621, 22.987], [1.567, 4.094, 24.376], [8.77, 7.531, 20.261], [3.317, 2.948, 24.801], [4.998, 6.714, 19.149], [5.085, 5.544, 20.68], [6.814, 1.511, 23.276], [7.286, 9.111, 20.575], [9.101, 0.528, 18.639], [8.568, 4.094, 24.376], [5.441, 9.97, 20.728], [6.654, 1.166, 21.153], [8.576, 0.334, 20.685], [10.316, 1.507, 23.275], [5.066, 5.345, 22.79], [3.599, 8.367, 17.333], [9.924, 1.333, 15.175], [8.38, 2.523, 19.907], [6.976, 2.267, 17.246], [3.306, 0.706, 16.742], [10.023, 5.69, 16.666], [7.347, 8.378, 13.489], [3.575, 8.508, 10.14], [2.872, 7.033, 14.92], [9.753, 6.511, 13.266], [6.441, 8.232, 17.157], [2.307, 7.167, 10.535], [0.423, 8.189, 12.598], [8.137, 2.653, 13.25]]}, "structure_after_r2SCAN": {"cell_angstrom": [10.5, 10.5, 30.0], "elements": "O O O O O Si Si O Si Si Si Si O O O O O O Si O O O Si O Si Si O Si Si O O O O O O Si O O O O Si O O O O Si Si Si O O O Si Si Si O O O O O O O Si O O O Si O O Si Si O O Hf O O O Hf Hf O O O O Hf O O Hf O O Hf O Hf O O O Hf O O O O O Hf Hf O O O O O O O Hf O O O O O O O Hf Hf Hf Hf O O O O O Hf O O Hf Hf O O Hf Hf O O Hf Hf O Hf Hf O O O O O Cs Cs Cs O Cs O Cs Mg Mg Cs", "tags": "0001110111010010110000111011001110100011000101001010110000100111100011111221121121211121112222111222211222222112111211222111222222121121121112211111111111111", "positions_angstrom": [[0.65, 7.372, 8.649], [7.923, 1.244, 8.878], [8.606, 9.774, 5.865], [10.476, 9.119, 14.157], [0.54, 1.576, 11.189], [7.727, 6.704, 10.066], [7.054, 9.508, 6.308], [6.302, 6.781, 10.838], [8.23, 2.801, 9.202], [5.195, 6.044, 11.842], [3.577, 5.791, 7.24], [5.864, 0.428, 11.599], [9.646, 9.429, 8.172], [1.666, 3.479, 5.313], [0.63, 6.596, 11.14], [0.365, 2.667, 7.411], [10.463, 4.127, 12.017], [2.636, 0.195, 11.23], [6.63, 6.561, 7.043], [2.725, 1.775, 6.934], [2.504, 6.864, 6.641], [7.392, 6.573, 8.488], [3.768, 2.392, 20.384], [7.321, 0.213, 12.124], [5.65, 3.256, 11.017], [6.426, 0.661, 8.615], [5.624, 0.448, 9.968], [0.414, 3.146, 10.804], [10.016, 9.482, 6.604], [9.395, 3.806, 5.54], [9.686, 3.123, 9.778], [8.641, 5.574, 10.805], [4.468, 3.507, 9.9], [0.58, 0.2, 6.421], [5.373, 1.983, 11.959], [1.262, 1.297, 7.424], [8.175, 3.65, 7.853], [7.003, 2.709, 5.614], [7.066, 3.217, 10.246], [3.673, 5.684, 11.068], [0.353, 3.848, 6.264], [1.536, 0.612, 8.853], [5.041, 6.431, 7.332], [4.878, 2.203, 19.247], [3.737, 4.37, 6.494], [3.446, 9.281, 11.498], [5.783, 1.675, 5.923], [3.136, 2.977, 5.929], [9.297, 9.631, 16.675], [4.432, 2.27, 5.196], [4.805, 9.846, 12.232], [7.929, 3.869, 6.267], [3.221, 4.517, 9.985], [10.464, 9.924, 15.497], [6.676, 9.743, 7.88], [6.801, 7.912, 6.138], [5.627, 1.62, 7.558], [6.175, 0.134, 5.481], [5.023, 6.787, 13.19], [0.434, 5.36, 6.881], [0.163, 8.031, 6.188], [10.108, 8.483, 9.39], [0.408, 9.408, 10.5], [5.735, 4.51, 12.023], [2.437, 8.343, 12.381], [0.928, 6.899, 7.094], [2.892, 5.455, 8.671], [7.207, 5.324, 6.156], [1.278, 0.333, 10.428], [9.959, 5.709, 11.815], [1.845, 3.719, 10.268], [8.757, 7.99, 10.139], [11.001, 2.071, 19.715], [2.124, -0.314, 23.121], [10.868, 7.792, 25.131], [7.526, 6.02, 21.554], [9.207, 1.202, 17.19], [3.871, 1.103, 23.604], [1.686, 0.372, 19.286], [10.935, 0.894, 21.502], [7.372, -0.267, 25.075], [1.977, 8.404, 19.435], [10.869, 6.352, 23.607], [2.476, 5.688, 19.212], [6.838, 3.64, 20.539], [8.828, 4.16, 21.075], [5.619, 7.466, 23.317], [4.085, 8.948, 20.755], [2.146, 9.827, 20.923], [3.621, 1.059, 21.344], [5.62, 8.939, 24.706], [9.131, 4.938, 23.121], [3.87, -0.266, 25.077], [9.117, 7.464, 23.319], [6.837, 1.831, 19.498], [4.065, 3.748, 21.228], [9.097, 5.362, 19.624], [7.366, 7.792, 25.134], [5.62, 2.217, 23.314], [7.372, 4.982, 25.076], [5.62, 3.689, 24.704], [2.118, 4.855, 20.933], [6.247, -0.124, 19.315], [10.873, 4.983, 25.081], [3.87, 4.984, 25.079], [3.871, 7.794, 25.131], [9.131, -0.314, 23.121], [2.122, 4.936, 23.122], [10.872, -0.268, 25.079], [10.983, 9.228, 18.363], [10.847, 3.703, 20.974], [9.12, 2.215, 23.319], [3.774, 6.2, 21.517], [9.791, 7.693, 18.679], [10.553, 8.984, 20.904], [2.12, 7.464, 23.32], [2.356, 2.921, 19.764], [3.718, 7.306, 19.294], [3.869, 6.354, 23.606], [7.368, 6.353, 23.607], [2.12, 8.939, 24.706], [1.252, 9.59, 16.51], [10.486, 2.525, 17.853], [10.928, 6.268, 21.492], [5.625, -0.31, 23.12], [10.872, 2.542, 25.128], [9.121, 8.938, 24.706], [7.368, 2.543, 25.13], [2.123, 2.215, 23.317], [2.123, 3.688, 24.706], [9.372, 7.19, 20.545], [3.872, 2.542, 25.13], [5.601, 6.525, 19.596], [5.632, 5.211, 21.022], [7.369, 1.105, 23.605], [7.88, 8.716, 20.897], [9.628, 0.206, 18.986], [9.124, 3.688, 24.705], [6.008, 9.535, 21.028], [7.198, 0.759, 21.473], [9.137, -0.049, 21.012], [10.872, 1.101, 23.604], [5.621, 4.939, 23.12], [4.162, 7.896, 17.568], [10.114, 1.042, 15.379], [8.897, 2.184, 20.258], [7.448, 1.941, 17.609], [4.003, 0.298, 17.029], [10.791, 5.309, 17.15], [7.428, 8.364, 13.567], [3.647, 8.488, 10.132], [3.026, 7.186, 14.999], [9.698, 6.463, 13.192], [7.051, 7.532, 17.344], [2.355, 7.162, 10.526], [0.513, 8.035, 12.676], [8.315, 2.482, 13.364]]}, "run_times": ["melt and quench of 2 cells with the learned potential PET-MAD, 64 runs (157 atoms): 2,923 to 5,324 s each on 4 vCPUs (AMD EPYC, Intel Xeon).", "r²SCAN relaxation, 126 runs (157 atoms): 111 to 1,093 s each on 16 vCPUs (AMD EPYC, Intel Xeon).", "HSE06 single point, 4 runs (157 atoms): 379 to 848 s each on 16 vCPUs (AMD EPYC, Intel Xeon)."]}